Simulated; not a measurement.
{"formula": "BiPdTe", "space_group": "P2_13", "property": "electric field gradients and quadrupole couplings", "method": {"name": "r²SCAN+rVV10", "program": "our DFT code", "known_error": "In our tests on 74 crystals, 83 quadrupole couplings of various elements lay typically 10% from the measured ones, and within 25% four times in five, though small ones can be far off."}, "notes": ["The gradients are for atoms at rest. Vzz is the tensor's principal value of largest size. A coupling is the size of eQVzz/h, for the isotope's tabulated quadrupole moment Q (Stone, IAEA, INDC(NDS)-0833, 2021, and for Bi arXiv:2503.19488). The gradients are calculated with harder PAW data than usual, which can change the gradients at elements other than Bi by about a tenth.", "Spin–orbit coupling is left out, which can move the gradients at and beside Bi and Te. In our tests it moved some heavy elements' by next to nothing, and Bi's in Bi₂Se₃ by over half.", "The gradient at Pd is what is left of large parts that cancel. In our repeats of gradients over 0.3 × 10²¹ V/m² that passed our other checks, our DFT code's and VASP's sizes differed by over a quarter at 3 of 36 sites of Pd and 12 of 55 of Pt."], "caution": "Some of these results are doubtful; see the notes after them.", "values": {"sites": {"Bi": {"Vzz_1e21_V_per_m2": 54.2, "asymmetry": 0.0, "Vzz_axis": "along ⟨111⟩ (towards a neighbouring Te)", "isotope": "209Bi", "quadrupole_coupling_size_MHz": 553, "highest_NQR_line_MHz": 92.1}, "Pd": {"Vzz_1e21_V_per_m2": -0.74, "asymmetry": 0.0, "isotope": "105Pd", "quadrupole_coupling_size_MHz": 11.8, "highest_NQR_line_MHz": 3.54}, "Te": {"Vzz_1e21_V_per_m2": 1.93, "asymmetry": 0.0}}}, "structure": {"cell": {"a": 6.688}, "sites": [["Bi", "4a", 0.3688, 0.3688, 0.3688], ["Pd", "4a", 0.0038, 0.0038, 0.0038], ["Te", "4a", 0.626, 0.626, 0.626]], "relaxed_in": "r²SCAN+rVV10", "starting_structure": "a calculated one from the Materials Project"}, "ground_state": {"method": "r²SCAN+rVV10", "program": "our DFT code", "energy_above_hull_meV_per_atom": 0, "magnetic_order": "none"}, "notes_on_the_results": {"notes": ["Among the atoms of Bi, Vzz lies along 4 different directions.", "By Löwdin's projections, Bi's p orbital along the axis of Vzz holds 0.83 electrons, and the two across it 1.08 each on average. These counts move charge from anions to cations, so they compare only between sites with like neighbours, and to about 0.03 electron. In our tests such counts followed large changes of a gradient, but not always those of about 10%.", "At Pd and Te, a coarser mesh of k-points may change the gradient by up to a quarter, or by 0.04 × 10²¹ V/m² where it is small."]}, "run_times": {"this_property": ["Our DFT code, r²SCAN+rVV10 single point with electric field gradients, 2 runs (12 atoms, 800 eV cutoff): 28 s (432 k-points) and 36 s (686 k-points) on 16 vCPUs (AMD EPYC).", "Our DFT code, r²SCAN+rVV10 single point (12 atoms, 432 k-points): 18 s on 16 vCPUs (AMD EPYC).", "Together these used 22 vCPU-minutes."]}}